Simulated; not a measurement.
{"formula": "Pd3PtGe", "space_group": "C2/m", "property": "relaxed structure and formation energy", "method": {"name": "r²SCAN", "program": "our DFT code", "known_error": "On alloys and other crystals with few anions or none in our tests, it missed measured formation enthalpies by 0.05 eV per atom and volumes by 1.5% on average. Its competing phases and elements may have used any of our builds. Put on one zero, their energies agreed within 0.13 meV per atom in nine of ten, but about one magnetic run in fifty ended in another state."}, "notes": ["A learned potential took the relaxation's first steps, and DFT finished it. No distortion of lower symmetry was looked for, except any that an order of spins or orbitals brings, so the crystal may be unstable against one.", "The values with spin–orbit coupling rest on a further run, with no atom moved. All the others leave it out. In our tests on six compounds, our DFT code and VASP differed by 0.01 eV per atom on average in the coupling's effect on the formation energy.", "The hull is built from a list of measured and predicted phases of these elements, in the same method. Most of those were relaxed by a learned potential and then loosely by DFT, which in a few left the potential's cell as it was.", "In our tests the cohesive energies of 22 transition metals missed by 0.4 eV per atom on average, and a compound carries its elements' errors in proportion.", "The states at the Fermi level are averaged over about 0.1 eV.", "A label such as Pd1 counts that element's sites, in the structure's order.", "The formation energy is relative to fcc Pd (ferromagnetic in r²SCAN, unlike the real metal; the moments lower that metal by about 10 meV per Pd atom), fcc Pt and diamond Ge.", "Our list of phases has no other structure of this formula, so none was compared."], "values": {"formation_energy_eV_per_atom": -0.27, "energy_above_hull_meV_per_atom": 81, "cohesive_energy_eV_per_atom": 4.64, "band_gap_eV": 0.0, "states_at_fermi_level_per_eV_per_atom": 0.46, "unenhanced_sommerfeld_coefficient_mJ_per_K2_per_mol_of_atoms": 1.09, "density_g_per_cm3": 12.85, "volume_Å3_per_atom": 15.17, "magnetic_order": "none", "formation_energy_with_spin_orbit_eV_per_atom": -0.26, "band_gap_with_spin_orbit_eV": 0.0, "states_at_fermi_level_with_spin_orbit_per_eV_per_atom": 0.47, "dimensions_of_bonding": 3, "is_polar": false, "nearest_neighbours_Å": {"Pd–Ge": 2.5, "Pt–Ge": 2.51}, "neighbours": {"Pd1": "4 Ge (2 at 2.50 and 2 at 3.00 Å, the nearest two 70° apart), 6 Pd at 2.81 to 2.88 Å and 1 Pt at 2.85 Å", "Pd2": "2 Ge at 2.54 Å (69° apart), 2 Pt at 2.81 Å and 8 Pd at 2.81 to 2.88 Å [cuboctahedron]", "Pd3": "1 Ge at 2.53 Å, 7 Pd (2 at 2.73, 2 at 2.85 and 3 at 2.88 Å) and 4 Pt (2 at 2.77 and 2 at 2.83 Å) [cuboctahedron]", "Pt": "2 Ge at 2.51 Å (70° apart), 7 Pd at 2.77 to 2.85 Å and 3 Pt (2 at 2.88 and 1 at 3.05 Å) [cuboctahedron]", "Ge": "7 Pd (5 at 2.50 to 2.54 and 2 at 3.00 Å), 2 Pt at 2.51 Å and 2 Ge at 2.88 Å"}, "lowest_mixture_of_other_formulas": [{"formula": "Pd3Ge", "space_group": "Pnma", "share_of_atoms": 0.8, "formation_energy_eV_per_atom": -0.439, "structure_is_by_analogy": true}, {"formula": "Pt", "share_of_atoms": 0.2}], "energy_above_that_mixture_meV_per_atom": 81}, "structure": {"cell": {"a": 11.644, "b": 2.876, "c": 9.085, "beta": 94.45}, "sites": [["Pd", "4i", 0.1174, 0, 0.4691], ["Pd", "4i", 0.2618, 0, 0.7358], ["Pd", "4i", 0.3467, 0, 0.0426], ["Pt", "4i", 0.0404, 0, 0.1637], ["Ge", "4i", 0.4172, 0, 0.3135]], "relaxed_in": "r²SCAN", "before_relaxation": {"source": "a calculated one from the Alexandria database", "space_group": "C2/m", "cell": {"a": 11.628, "b": 2.901, "c": 9.233, "beta": 95.7}, "sites": [["Pd", "4i", 0.1177, 0, 0.4644], ["Pd", "4i", 0.2573, 0, 0.7353], ["Pd", "4i", 0.347, 0, 0.0446], ["Pt", "4i", 0.043, 0, 0.1602], ["Ge", "4i", 0.4256, 0, 0.3182]]}}, "notes_on_the_results": {"notes": ["No lower state came from starting with parallel or opposed spins."]}, "run_times": {"relaxation_and_ground_state": ["The learned potential PET-MAD, first guess at the structure, which DFT may not use (10 atoms): 12 s on 4 vCPUs (AMD EPYC).", "Our DFT code, r²SCAN single point, 5 runs (10 atoms): from 16 s (240 k-points, light settings) to 22 s (80 k-points, spin-polarised) on 4 vCPUs (Intel Xeon), summing to 94 s.", "Our DFT code, r²SCAN single point, 9 runs: from 10 s (10 atoms, 225 k-points, spin-polarised, light settings) to 54 s (20 atoms, 120 k-points, spin-polarised, light settings) on 16 vCPUs (Intel Xeon), summing to 3.6 min.", "Our DFT code, r²SCAN relaxation (10 atoms, 300 k-points, 6 steps): 19 s on 16 vCPUs (Intel Xeon).", "Our DFT code, r²SCAN single point with band energies (10 atoms, 405 k-points, bands at 389 k-points): 17 s on 16 vCPUs (Intel Xeon).", "Our DFT code, r²SCAN single point with density of states (10 atoms, 144 k-points, 1,152-point k-mesh for the density of states): 15 s on 16 vCPUs (Intel Xeon).", "Our DFT code, r²SCAN+SOC single point with density of states (10 atoms, 144 k-points, 1,152-point k-mesh for the density of states): 66 s on 16 vCPUs (Intel Xeon).", "Together these used 96 vCPU-minutes."]}}